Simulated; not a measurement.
{"formula": "MnMoS4", "space_group": "Cmm2", "property": "magnetic ground state among collinear orders", "method": {"name": "r²SCAN+rVV10", "program": "dft", "known_error": "On insulators without a U in our tests, it told rightly whether a magnet has a net moment or is an antiferromagnet in 124 of 135, missed measured ordered moments by 0.4 μB on average, and gave an order to 9 of 22 that really have none. Its competing phases and elements may have used any of our builds. Put on one zero, their energies agreed within 0.13 meV per atom in nine of ten, but about one magnetic run in fifty ended in another state."}, "notes": ["The moments are spins alone, and a site's is that within a sphere whose radius is about 0.4 of its atom's shortest bond.", "A label such as S1 counts that element's sites, in the structure's order."], "caution": "Some of these results are doubtful; see the notes after them.", "structure": {"cell": {"a": 3.231, "b": 12.236, "c": 5.384}, "sites": [["Mn", "2a", 0, 0, 0], ["Mo", "2b", 0, 0.5, 0.4942], ["S", "4e", 0, 0.1227, 0.6728], ["S", "4e", 0, 0.3798, 0.1503]], "relaxed_in": "r²SCAN+rVV10", "starting_structure": "a calculated one from the Open Quantum Materials Database"}, "values": {"magnetic_order": "antiferromagnetic", "kind_of_order_is_decided_in_this_method": true, "net_moment_μB_per_formula_unit": 0.0, "site_moments_μB": {"Mn": [2.12, -2.12], "Mo": [0.51, -0.51], "S1": [0.04, -0.04], "S2": [0.1, -0.1]}, "list_of_orders": [{"order": "the ground state's order (spins opposed in none of the Mn–Mn pairs at 3.23 Å, none at 5.39 Å, none at 6.29 Å and all at 6.33 Å)", "energy_meV_per_magnetic_atom": -1.9}, {"order": "spins opposed in none of the Mn–Mn pairs at 3.23 Å, none at 5.39 Å, none at 6.29 Å and half at 6.33 Å", "energy_meV_per_magnetic_atom": 0.0}, {"order": "parallel spins on Mn with Mo opposed", "energy_meV_per_magnetic_atom": 0}, {"order": "spins opposed in none of the Mn–Mn pairs at 3.23 Å, half at 5.39 Å, half at 6.29 Å and all at 6.33 Å (0.5 μB on only half of the Mo)", "energy_meV_per_magnetic_atom": 12.6}, {"order": "spins opposed in all of the Mn–Mn pairs at 3.23 Å, all at 5.39 Å, none at 6.29 Å and half at 6.33 Å (0.2 μB on Mo)", "energy_meV_per_magnetic_atom": 129}]}, "ground_state": {"method": "r²SCAN+rVV10", "program": "dft", "energy_above_hull_meV_per_atom": 188}, "notes_on_the_results": {"notes": ["By their coarse meshes of k-points, the list's energies can be several meV off.", "In a separate calculation of its elastic constants at 0 K, a strain lowered the structure's energy, so it came out mechanically unstable. These values are for it undistorted.", "Spins are opposed in all of the Mn–Mo pairs at 3.11 Å and in all at 3.17 Å. The spins form alternating (011) layers, 2.5 Å apart.", "This is the lowest state found from 19 collinear starts. The list's distances and energies, per Mn or Mo atom, are from rougher runs with fewer k-points, on the structure relaxed from parallel spins. With the two compared states relaxed and with the full k-points, this state lies 2.7 meV per Mn or Mo atom below the state whose large Mn spins are parallel. The list leaves out further states, from +28 up.", "Calculated moments can open a gap as narrow as this crystal's in one that is really a metal, as r²SCAN's do in TaSe₂, though a real gap may also be wider."]}}